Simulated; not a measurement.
{"formula": "Cu2InAlSe4", "space_group": "I-4", "property": "surface energy and band edges", "of": {"face": "(1 0 2)", "terminations": ["half a plane of Se, with Cu2InAlSe2 at 0.12 Å beneath it as cut", "half a plane of Se, with Se at 1.78 Å beneath it as cut"]}, "method": {"name": "r²SCAN on a slab", "program": "dft"}, "notes": ["The cut leaves half of one plane on each side, and a face that ends in a whole plane can have very different values.", "The cut breaks 5.5 Cu–Se (2.42 to 2.43 Å), 2.7 In–Se (2.61 Å) and 1.6 Al–Se (2.41 Å) bonds per nm², for the two new faces together.", "The slab's two sides differ, so its energy and stress are their means, and any pair of numbers is in the order of the terminations.", "The slab is bare and stoichiometric. A learned potential (PET-OMat) chose its cut.", "The remaining notes are on the crystal's structure and ground state.", "r²SCAN puts Cu's and Ag's filled d levels too high, so such a compound's gap is typically 0.6 to 1.1 eV too narrow, and can close."], "caution": "Some of these results are doubtful; see the notes after them.", "values": {"mean_surface_energy_J_per_m2": null, "ionisation_energy_eV": null, "electron_affinity_eV": null}, "structure": {"cell": {"a": 5.697, "c": 11.364}, "sites": [["Cu", "2a", 0, 0, 0], ["Cu", "2c", 0, 0.5, 0.25], ["In", "2b", 0, 0, 0.5], ["Al", "2d", 0, 0.5, 0.75], ["Se", "8g", 0.2337, 0.2368, 0.8681]], "relaxed_in": "r²SCAN", "starting_structure": "a calculated one from the Materials Project", "slab": {"atoms": 144, "thickness_A": 18.1, "surface_cell": {"a": 5.7, "b": 32.18, "gamma": 90.0}}}, "ground_state": {"method": "r²SCAN", "program": "dft", "energy_above_hull_meV_per_atom": 4, "magnetic_order": "none"}, "notes_on_the_results": {"notes": ["As cut, the slab has an electric field inside, from a polar cut or from charge that passes between its sides, and it wasn't relaxed. Another termination of this face needn't have one. Such a field tilts a slab's levels, and makes its energy depend on its thickness. So its figures are unreliable, and none is given as a value."], "on_the_method": {"known_error": "None applies, since it gives no value."}}, "run_times": {"this_property": ["The learned potential PET-OMat, first guess at the structure, which DFT may not use (8 atoms): 10 s on 4 vCPUs (AMD EPYC).", "The learned potential PET-OMat, screening and relaxations of candidate slabs, 4 runs (at most 128 atoms): from 56 s (1 face) to 6.5 min (14 faces) on 16 vCPUs (AMD EPYC), summing to 11 min.", "r²SCAN single point, 22 runs: from 21 s (48 atoms, 3 k-points, cell with vacuum) to 17 min (144 atoms, 20 k-points, cell with vacuum) on 16 vCPUs (AMD EPYC), summing to 53 min.", "r²SCAN single point, 7 runs: from 28 s (8 atoms, 225 k-points) to 57 s (24 atoms, 9 k-points, cell with vacuum) on 4 vCPUs (AMD EPYC), summing to 5.1 min.", "r²SCAN relaxation in a fixed cell, 8 runs (cell with vacuum): from 39 s (32 atoms, 16 k-points, 4 steps) to 2.5 min (72 atoms, 8 k-points, 6 steps) on 16 vCPUs (AMD EPYC), summing to 10 min.", "r²SCAN single point with band energies, 4 runs (cell with vacuum): from 1.7 min (32 atoms, 25 k-points, bands at 29 k-points) to 7.3 min (72 atoms, 10 k-points, bands at 22 k-points) on 16 vCPUs (AMD EPYC), summing to 13 min.", "r²SCAN single point with band energies, 2 runs (8 atoms, bands at 1 k-point): 11 s (75 k-points) and 13 s (5×5×5 k-mesh) on 4 vCPUs (AMD EPYC).", "HSE06 single point (8 atoms, 75 k-points): 17 s on 16 vCPUs (AMD EPYC).", "HSE06 single point, 4 runs (cell with vacuum): from 8.5 min (24 atoms, 9 k-points) to 27 min (48 atoms, 3 k-points) on 16 vCPUs (AMD EPYC), summing to 63 min.", "Together these used 40 vCPU-hours.", "These runs were for 6 cuts of its faces together."]}}